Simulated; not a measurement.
{"formula": "La3Mg7Ga4", "space_group": "C2/m", "property": "plasma frequency and Fermi velocity", "method": {"name": "r²SCAN", "program": "The DFT code and BoltzTraP2 26.3.1", "known_error": "In our tests on 28 metals, its plasma frequencies missed the measured ones by 13% in the median and were mostly too high, most of all in the magnets Fe and FeSn, at 1.7 and 2.6 times the measured."}, "notes": ["BoltzTraP2 interpolated the bands from 1256 irreducible k-points. The sums over the Fermi surface are at 300 K, without spin–orbit coupling. The plasma frequency is Drude's, unscreened. All electrons are taken to have one mean free path λ, which isn't calculated. Correlations that make electrons heavier are left out."], "values": {"plasma_frequency_eV": 2.44, "rms_fermi_velocity_1e5_m_per_s": 3.68, "resistivity_times_mean_free_path_1e-16_ohm_m2": 33.1, "lowest_plasma_frequency_eV": 2.02, "highest_plasma_frequency_eV": 2.94, "resistivity_times_mean_free_path_along_best_axis_1e-16_ohm_m2": 24.0, "resistivity_times_mean_free_path_along_worst_axis_1e-16_ohm_m2": 50.4}, "structure": {"cell": {"a": 17.273, "b": 4.587, "c": 10.397, "beta": 125.7}, "sites": [["La", "2a", 0, 0, 0], ["La", "4i", 0.3015, 0, 0.2913], ["Mg", "2c", 0, 0, 0.5], ["Mg", "4i", 0.1637, 0, 0.4277], ["Mg", "4i", 0.3258, 0, 0.9822], ["Mg", "4i", 0.493, 0, 0.7016], ["Ga", "4i", 0.1248, 0, 0.8408], ["Ga", "4i", 0.347, 0, 0.7383]], "relaxed_in": "r²SCAN", "starting_structure": "a calculated one from the Alexandria database"}, "ground_state": {"method": "r²SCAN", "program": "dft", "energy_above_hull_meV_per_atom": 19, "magnetic_order": "none"}, "notes_on_the_results": {"notes": ["The plasma frequency is 2.94 eV along b, 2.28 at 2° from the normal to the ab plane and 2.02 at 2° from a, with a root mean square of 2.44. On their own k-mesh, these sums have 0.40 states per eV and atom at the Fermi level.", "The resistivity times λ is 24.0 × 10⁻¹⁶ Ω m² along b, 34.4 at 2° from the normal to the ab plane and 50.4 at 2° from a, with a harmonic mean of 33.1."]}, "run_times": {"this_property": ["r²SCAN single point with band energies, 7 runs (14 atoms, 135 k-points): from 13 s (bands at 72 k-points) to 74 s (bands at 1,256 k-points) on 16 vCPUs (AMD EPYC), summing to 4.4 min.", "BoltzTraP2, band interpolation and Boltzmann transport, 4 runs (14 atoms, 7 bands): from 4 s (72 irreducible k-points) to 11 s (1,256 irreducible k-points) on 4 vCPUs (AMD EPYC), summing to 24 s.", "Together these used 72 vCPU-minutes."]}}